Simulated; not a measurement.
{"formula": "CeMg2Ni9", "space_group": "R-3m", "property": "surface energy and work function", "of": {"face": "(0 1 -1 2)", "termination": "3 Ni, with Mg at 0.17 Å beneath it as cut"}, "method": {"name": "r²SCAN on a slab", "program": "dft", "known_error": "In our r²SCAN tests on four faces of Fe and Ni, work functions were 0.25 to 1.0 eV too low, and Fe's mean surface energy matched measurement; other magnets' are untested."}, "notes": ["The slab was started in the crystal's magnetic order, and no other was tried at the face.", "Its f electrons can settle in other orbitals than the crystal's, which isn't checked directly. In our tests that moved a metal's surface energy by about 0.1 J/m², and made an oxide's far too high.", "The surface stress is rough: in our test on one face of a metal, it went from 0.8 to 1.9 N/m with the mesh and the thickness.", "The moments are sizes, for each element's outermost atoms, however deep those lie. Each is within a sphere whose radius is about 0.4 of its atom's shortest bond, so a change in that bond at the face changes the value by that alone.", "The cut breaks 25.0 Ni–Ni (2.38 to 2.78 Å), 20.0 Mg–Ni (2.79 to 2.83 Å), 15.0 Ce–Ni (2.78 to 3.12 Å) and 5.0 Mg–Mg (2.96 Å) bonds per nm², for the two new faces together.", "The slab is bare and stoichiometric. A learned potential (PET-OMat) chose its cut and starting positions, from which r²SCAN relaxed it. A reconstruction may have been missed, and no other thickness was tried.", "The remaining notes are on the crystal's structure and ground state.", "r²SCAN leaves the 4f electron of trivalent Ce at the Fermi level, which can make an insulator a metal. A partly filled 4f shell has several states in r²SCAN, and a calculation can end in one that is up to 0.1 eV per atom above the lowest."], "caution": "The crystal's structure or ground state is in some doubt; see the notes after the results.", "values": {"surface_energy_J_per_m2": 1.97, "work_function_eV": 4.33, "tensile_surface_stress_averaged_over_directions_N_per_m": 1.2, "outer_atoms_move_out_from_slab_middle_A": {"Ni": -0.11}, "moment_within_spheres_of_topmost_atoms_μB": {"Ni": 0.51, "Ce": 0.45}, "their_moment_within_spheres_in_the_crystal_μB": {"Ni": 0.39, "Ce": 0.4}}, "structure": {"cell": {"a": 4.812, "c": 23.494}, "sites": [["Ce", "3a", 0, 0, 0], ["Mg", "6c", 0, 0, 0.1447], ["Ni", "3b", 0, 0, 0.5], ["Ni", "6c", 0, 0, 0.3341], ["Ni", "18h", 0.1651, 0.8349, 0.2486]], "relaxed_in": "r²SCAN", "starting_structure": "a calculated one from the Materials Project", "slab": {"atoms": 36, "thickness_A": 11.8, "surface_cell": {"a": 4.81, "b": 8.31, "gamma": 90.0}}}, "ground_state": {"method": "r²SCAN", "program": "dft", "energy_above_hull_meV_per_atom": 0, "magnetic_order": "ferrimagnetic"}, "notes_on_the_results": {"notes": ["The remaining notes are on the crystal's structure and ground state.", "DFT often gives a metal weak moments that the real one lacks, so this one's may not be real."]}, "run_times": {"this_property": ["The learned potential PET-OMat, first guess at the structure, which DFT may not use (12 atoms): 8 s on 4 vCPUs (AMD EPYC).", "The learned potential PET-OMat, screening and relaxations of candidate slabs, 4 runs (at most 96 atoms): from 71 s (1 face) to 4.0 min (12 faces) on 16 vCPUs, summing to 7.9 min.", "r²SCAN relaxation in a fixed cell, 5 runs (spin-polarised, cell with vacuum): from 55 s (24 atoms, 64 k-points, 4 steps) to 6.4 min (48 atoms, 40 k-points, 4 steps) on 16 vCPUs, summing to 18 min.", "r²SCAN single point, 10 runs (spin-polarised): from 43 s (24 atoms, 144 k-points, cell with vacuum) to 12 min (72 atoms, 48 k-points, cell with vacuum) on 16 vCPUs, summing to 39 min.", "Together these used 17 vCPU-hours.", "These runs were for 5 cuts of its faces together."]}}